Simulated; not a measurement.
{"formula": "CrAsS", "space_group": "P2_13", "property": "dielectric response", "method": {"name": "r²SCAN finite displacements for the vibrations and the Born charges, by forces and Berry phases, and HSE06 perturbation theory for the electronic permittivity, at 0 K, in its magnetic order", "program": "dft", "known_error": "In our tests of this method on magnetic insulators in which HSE06 gave a value, most of them with a U, the electronic permittivity was typically 5% from the measured one (12 crystals, whose mean errors reached 10%), and the static one typically 7% (15, many measured at room temperature, whose mean errors reached 21%)."}, "notes": ["Perturbation theory here doesn't take r²SCAN with spin, so the electronic permittivity is HSE06's, on the same structure.", "The indices and the reflectance, at normal incidence, hold well below the gap and above the vibrations, and the polarisability is by Clausius and Mossotti's relation.", "Tensors have x along a and y in the plane of a and b, and a Born tensor is that of the atom at its site's listed position, with a row for each direction of the field.", "The listed frequencies are harmonic, at Γ and transverse, with each degenerate set given once. Stability away from Γ wasn't calculated.", "The static permittivity is for a cell that keeps its shape, so it leaves out any part from a piezoelectric strain.", "The remaining notes are on the crystal's structure and ground state.", "r²SCAN can choose the wrong magnetic order, or give one to a crystal that really has none."], "caution": "Some of these results are doubtful; see the notes after them.", "values": {"static_permittivity": 13.4, "electronic_permittivity": 12.2, "ionic_permittivity": 1.2, "refractive_index": 3.5, "principal_refractive_indices": [3.499, 3.499, 3.499], "birefringence": 0.0, "reflectance_below_the_gap": 0.309, "electronic_polarisability_Å3_per_formula_unit": 9.93, "static_permittivity_tensor": [[13.4, 0, 0], [0, 13.4, 0], [0, 0, 13.4]], "electronic_permittivity_tensor": [[12.2, 0, 0], [0, 12.2, 0], [0, 0, 12.2]], "born_charges_e": [{"site": "Cr", "mean": 0.98, "tensor": [[0.98, -0.44, -0.35], [-0.35, 0.98, -0.44], [-0.44, -0.35, 0.98]]}, {"site": "As", "mean": 0.33, "tensor": [[0.33, 0.52, 0.49], [0.49, 0.33, 0.52], [0.52, 0.49, 0.33]]}, {"site": "S", "mean": -1.31, "tensor": [[-1.31, 0.12, 0.48], [0.48, -1.31, 0.12], [0.12, 0.48, -1.31]]}], "infrared_active_frequencies_cm-1": [121, 169, 223, 239, 250, 296, 312, 357], "permittivity_that_each_adds": [0.28, 0.02, 0.12, 0.0, 0.03, 0.13, 0.49, 0.12], "other_optical_frequencies_cm-1": [128, 133, 238, 243, 297, 348], "highest_polar_longitudinal_frequency_cm-1": 359}, "structure": {"cell": {"a": 5.951}, "sites": [["Cr", "4a", 0.2578, 0.2578, 0.2578], ["As", "4a", 0.6357, 0.6357, 0.6357], ["S", "4a", 0.8582, 0.8582, 0.8582]], "relaxed_in": "r²SCAN", "starting_structure": "a guess, made by putting other elements into a known structure and scaling its cell"}, "ground_state": {"method": "r²SCAN", "program": "dft", "energy_above_hull_meV_per_atom": 70, "magnetic_order": "ferromagnetic"}, "notes_on_the_results": {"notes": ["Of the 1.20 that the ions add to the mean permittivity, 0.49 comes from the vibration at 312 cm⁻¹ (kinetic energy 49% Cr and 46% S), 0.28 from that at 121 cm⁻¹ (57% As, 28% Cr and 14% S) and 0.13 from that at 296 cm⁻¹ (66% S and 32% Cr). The polar vibrations' mean frequency, weighted by what each adds and taken over inverse squares, is 199 cm⁻¹.", "The lowest optical vibration's kinetic energy is 57% As, 28% Cr and 14% S, and the highest one's 79% S and 20% As.", "Where the gap without exact exchange is narrow or closed, as it is here, HSE06's electronic permittivity can be far off.", "For comparison, the crystal was relaxed again and calculated wholly in PBEsol, with a U of 2.8 eV on Cr. Its volume there is 1.7% smaller. Its gap on the k-mesh is then 0.81 eV. That gives a mean electronic permittivity of 15.95 and a static one of 17.0, with the lowest vibration at 115 cm⁻¹. That relaxation, and any run in PBEsol with phonons or Berry phases, count in this record's times, but not in its values.", "The remaining notes are on the crystal's structure and ground state.", "Without a U, the gap in r²SCAN of a compound with moments on an open d shell can be several times too narrow."]}, "run_times": {"this_property": ["r²SCAN finite-difference Γ-point phonons with their ground state (12 atoms, 5×5×5 k-mesh, spin-polarised): 1.7 min on 16 vCPUs (Intel Xeon).", "r²SCAN single point with Berry-phase polarisation (12 atoms, 5×5×5 k-mesh, spin-polarised): 17 s on 4 vCPUs (Intel Xeon).", "r²SCAN single point with Berry-phase polarisation, 6 runs (12 atoms, 5×5×5 k-mesh, spin-polarised): 20 to 44 s each on 16 vCPUs (Intel Xeon), summing to 3.0 min.", "HSE06 single point (12 atoms, 3×3×3 k-mesh, spin-polarised): 36 s on 16 vCPUs (Intel Xeon).", "HSE06 DFPT permittivity and Born charges with their ground state (12 atoms, 3×3×3 k-mesh, 8×8×8 k-mesh for the field's response in a reduced basis, 2×2×2 k-mesh for the exact exchange in that response, spin-polarised): 16 min on 32 vCPUs (Intel Xeon).", "PBEsol+U single point, 3 runs (12 atoms, spin-polarised): from 10 s (54 k-points) to 13 s (256 k-points) on 4 vCPUs, summing to 34 s.", "PBEsol+U relaxation (12 atoms, 5×5×5 k-mesh, spin-polarised, 5 steps): 15 s on 4 vCPUs (AMD EPYC).", "PBEsol+U single point with band energies, 2 runs (12 atoms, 250 k-points, spin-polarised): 18 s (bands at 66 k-points) and 21 s (bands at 62 k-points) on 16 vCPUs (Intel Xeon).", "PBEsol+U single point with band energies, 3 runs (12 atoms, 250 k-points, spin-polarised): from 22 s (bands at 20 k-points) to 26 s (bands at 27 k-points) on 4 vCPUs (Intel Xeon), summing to 74 s.", "PBEsol+U DFPT Γ-point phonons, permittivity and Born charges with their ground state (12 atoms, 108 k-points, further k-points of its own for the field's response, spin-polarised): 92 s on 16 vCPUs (Intel Xeon).", "Together these used 11 vCPU-hours."]}}